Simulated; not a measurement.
{"formula": "Ca2ZnO3", "space_group": "Cmc2_1", "property": "point defect", "of": {"defect": "interstitial O"}, "method": {"name": "HSE06 supercell at one k-point, with the atoms held where r²SCAN left them after a search in PBEsol, and corrected for its size", "program": "VASP 6.6.1, with our DFT code for the band gap and the permittivities, and pydefect 0.10.1 for the correction"}, "notes": ["Charges from +2 to −2 were calculated, in a supercell of 72 atoms whose images lie 9.7 Å apart. There, at one mean-value k-point, away from Γ, VASP relaxed 17 defect structures with PBEsol, and then, with r²SCAN, the best at each charge that the defect held. A relaxation stops, often at its first step in the second functional, once it is predicted to gain under 4 meV more in the first or 8 meV in the second, and that gain is counted. One that runs out of steps may have up to 50 meV left. The size correction (after Kumagai and Oba) uses a static permittivity of 7.1 to 13.7 by axis.", "Each charge's spin was chosen at a k-point that splits degenerate levels, and in PBEsol unless another came close there, so a higher one may be the true one. Only its likeliest places were calculated, so a lower one may have been missed. Only the nearest neighbours are listed, so longer bonds may be left out.", "The remaining notes are on the crystal's structure and ground state.", "The gap in r²SCAN is typically 20 to 30% too narrow, by our tests."], "caution": "Some of these results are doubtful; see the notes after them.", "values": {"host_band_gap_eV": 4.07, "stable_charges": [1, 0, -1, -2], "transition_levels": [{"charges": "+1/0", "above_valence_band_eV": 0.15, "below_conduction_band_eV": 3.92}, {"charges": "0/-1", "above_valence_band_eV": 1.99, "below_conduction_band_eV": 2.08}, {"charges": "-1/-2", "above_valence_band_eV": 2.32, "below_conduction_band_eV": 1.75}]}, "structure": {"cell": {"a": 11.246, "b": 6.483, "c": 4.83}, "sites": [["Ca", "8b", 0.1601, 0.1772, 0], ["Zn", "4a", 0, 0.3382, 0.4701], ["O", "4a", 0, 0.3683, 0.051], ["O", "8b", 0.1536, 0.1766, 0.5095]], "relaxed_in": "r²SCAN", "starting_structure": "a calculated one from the Alexandria database"}, "ground_state": {"method": "r²SCAN", "program": "our DFT code", "energy_above_hull_meV_per_atom": 100, "magnetic_order": "none"}, "notes_on_the_results": {"notes": ["VASP then ran HSE06 on four of the defect's structures and on the perfect cell, with the atoms held. Those are the states that were stable in r²SCAN or might become so, and the hybrid hasn't tested any other charge. The valence-band top is the perfect cell's highest level, moved by r²SCAN's step from its k-point to the true top, and the gap of 4.1 eV is HSE06's by our DFT code.", "As the Fermi level rises through the gap, the defect's charge goes from +1 to 0, then −1, then −2. (+1/0) lies 0.15 eV above the valence-band top and 3.92 eV below the conduction-band bottom. (0/−1) lies 1.99 eV above the valence-band top and 2.08 eV below the conduction-band bottom. (−1/−2) lies 2.32 eV above the valence-band top and 1.75 eV below the conduction-band bottom.", "Counting from the valence-band top, the study from r²SCAN's energies, in the same gap, has (+1/0) at 0.76 eV; (0/−1) at 1.61 eV; (−1/−2) at 2.37 eV.", "At a charge of −2, it has 1 Zn at 2.03 Å and 4 Ca at 2.28 to 2.33 Å. At a charge of −1, with one unpaired electron and 65% of the atoms' spin on one O, it has 2 Zn at 2.22 to 2.62 Å, 4 Ca at 2.36 Å and 4 O at 2.48 to 2.70 Å. At a charge of 0, it has 1 O at 1.51 Å. At a charge of +1, with one unpaired electron and 53% of the atoms' spin on three O, it has 1 O at 1.48 Å.", "At a charge of +1, HSE06 leaves a force of 1.6 eV/Å, net of any in the perfect cell, on an atom, so that state might gain up to some tenths of an eV by relaxing.", "HSE06 often makes so wide a gap too narrow, by a few tenths of an eV or, in the widest, by over 2 eV, so levels may lie further from one edge or both than is given, and one just inside the true gap may be missed.", "Another form of this crystal is 2 meV per atom lower, so this one may be unstable to a distortion that this supercell can't hold."], "on_the_method": {"known_error": "This sort of defect wasn't checked systematically, but donors' levels deeper than 0.1 eV were 0.3 eV from measured ones on average, and anion vacancies' 0.5 eV."}}, "run_times": {"this_property": ["Our DFT code, r²SCAN single point (12 atoms, 48 k-points): 9 s on 4 vCPUs (AMD EPYC).", "Our DFT code, HSE06 single point with band energies (12 atoms, 48 k-points, bands at 1 k-point): 50 s on 16 vCPUs (AMD EPYC).", "Our DFT code, r²SCAN single point with band energies (12 atoms, 150 k-points, bands at 4 k-points): 14 s on 4 vCPUs (AMD EPYC).", "Our DFT code, r²SCAN DFPT Γ-point phonons, permittivity and Born charges with their ground state (12 atoms, 48 k-points, further k-points of its own for the field's response): 32 s on 16 vCPUs (AMD EPYC).", "pydefect, finite-size charge corrections, 17 runs: 2 to 4 s each on 4 vCPUs, summing to 43 s.", "Its runs, timed or not, include those on the perfect crystal, and the semilocal search for the defect's structures."]}}